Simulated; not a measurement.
{"formula": "NiAlTe", "space_group": "R3m", "property": "one free layer's structure and bands, and the energy to peel it off the crystal", "method": {"name": "r²SCAN+rVV10", "program": "dft", "known_error": "In our tests its exfoliation energies lay within the wide scatter of measurements for three crystals and 35% under the one measurement for a fourth, and of gapless layers only graphene has been compared, whose work function it put 0.3 eV too low."}, "notes": ["The layer is polar, so its work functions are for its lower face and then its upper one, by the heights in its structure.", "The layer's values leave out spin–orbit coupling.", "The shortest contact between the crystal's layers is Te–Te.", "The layer was relaxed with about 14 Å of vacuum between its images, keeping its symmetry, and wasn't tested for distortions or unstable vibrations. Its cell is converged to about 0.3% by its stress, with any steps made between relaxations in fixed cells.", "The space group and the ground state are the bulk crystal's, as are the sizes of the errors in the later notes, though their warnings about the method hold for the layer too."], "values": {"exfoliation_energy_meV_per_Å2": 23.7, "exfoliation_energy_meV_per_atom": 56, "layer_band_gap_eV": 0.0, "layer_states_at_fermi_level_per_eV_per_atom": 0.3, "layer_work_function_eV": [4.09, 4.15], "layer_step_in_vacuum_level_eV": 0.06, "layer_magnetic_order": "none", "layer_thickness_between_outermost_nuclei_Å": 5.16, "layer_strain_when_freed_percent": -0.2, "layer_spacing_in_the_crystal_Å": 8.36, "shortest_contact_between_layers_Å": 3.96}, "structure": {"free_layer": {"layer_group_in_its_standard_setting": "p3m1", "cell": {"a": 4.024, "b": 4.024, "gamma": 120.0}, "columns": ["element", "x", "y", "height_Å"], "atoms": [["Ni", 0.0, 0.0, -1.297], ["Ni", 0.3333, 0.6667, 0.019], ["Al", 0.6667, 0.3333, -0.698], ["Al", 0.0, 0.0, 1.11], ["Te", 0.3333, 0.6667, -2.582], ["Te", 0.3333, 0.6667, 2.582]], "relaxed_in": "r²SCAN+rVV10"}, "bulk_crystal": {"cell": {"a": 4.032, "c": 25.077}, "sites": [["Ni", "3a", 0, 0, 0], ["Ni", "3a", 0, 0, 0.386], ["Al", "3a", 0, 0, 0.0956], ["Al", "3a", 0, 0, 0.6908], ["Te", "3a", 0, 0, 0.2826], ["Te", "3a", 0, 0, 0.4881]], "relaxed_in": "r²SCAN+rVV10", "starting_structure": "a calculated one from the Alexandria database"}}, "ground_state": {"method": "r²SCAN+rVV10", "program": "dft", "energy_above_hull_meV_per_atom": 22, "magnetic_order": "none"}, "run_times": {"this_property": ["r²SCAN+rVV10 single point, 4 runs (6 atoms, 1,568 k-points): 19 to 39 s each on 16 vCPUs (AMD EPYC), summing to 1.7 min.", "r²SCAN+rVV10 single point, 4 runs (6 atoms, 196 k-points, cell with vacuum): from 9 s to 19 s (spin-polarised) on 4 vCPUs (AMD EPYC), summing to 63 s.", "r²SCAN+rVV10 relaxation in a fixed cell, 3 runs (6 atoms, 196 k-points, cell with vacuum): from 8 s (4 steps) to 11 s (5 steps) on 16 vCPUs (AMD EPYC), summing to 29 s.", "r²SCAN+rVV10 single point with band energies (6 atoms, 196 k-points, bands at 115 k-points, cell with vacuum): 14 s on 16 vCPUs (AMD EPYC).", "Together these used 43 vCPU-minutes."]}}